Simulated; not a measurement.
{"formula": "GdYO2Br2", "space_group": "P4mm", "property": "orbital make-up of the electronic states", "method": {"name": "r²SCAN+rVV10, with Löwdin's projections of the states", "program": "our DFT code", "known_error": "In our tests on 61 crystals, our DFT code and VASP agreed within 0.05 eV on a centre and 1 point on a share nine times in ten, but another choice of orbitals often changes a share by 10 to 60% of itself, and typically moves a centre by 0.1 eV, or by 0.3 for an early metal's d and 0.7 for a metal's p."}, "notes": ["Our DFT code projects the states on free atoms' orbitals, made orthogonal by Löwdin's method, and our own script averages over energy, so counts and shares are approximate.", "A shell's centre is the mean energy of the middle 80% of its filled states, over all its element's atoms, and its marks are the means around their 10% and 90% points. Its count includes its share of the bonds, so a formally empty shell has one too.", "What a shell has below the lowest energy that is counted, as in the 2s bands of N, O and F, is left out, so its count can be short.", "r²SCAN puts Gd's filled 4f states about 3 eV too high, and its empty ones too low.", "Energies are from the valence-band top, and states are counted down to −12 eV. A shell may have gaps between its marks, so its centre is a mean and needn't be a level. Weight in a distant band can pull a mark far out, and the centre too.", "The shares of the highest filled and the lowest empty state are means over any states that are degenerate with them. Those within 0.3 eV can differ, since a flatter band nearby can outweigh that state.", "The rest of the states lies in shells that aren't named, such as most elements' outer s, or in no orbital, as between the atoms. Most metals' empty p shells aren't projected on, so their neighbours' counts and shares take in part of that weight.", "The d shells of Gd and Y are wide enough to take in part of the neighbours' states, so their weight in the filled states can be too high.", "These states are calculated without spin–orbit coupling, which would split Br 4p and Gd 4f.", "The remaining notes are on the crystal's structure and ground state.", "The gap in r²SCAN+rVV10 is typically 20 to 30% too narrow, by our tests.", "r²SCAN+rVV10 can choose the wrong magnetic order, or give one to a crystal that really has none."], "structure": {"cell": {"a": 3.857, "c": 8.168}, "sites": [["Gd", "1a", 0, 0, 0], ["Y", "1b", 0.5, 0.5, 0.2802], ["O", "2c", 0.5, 0, 0.1438], ["Br", "1a", 0, 0, 0.479], ["Br", "1b", 0.5, 0.5, 0.804]], "relaxed_in": "r²SCAN+rVV10", "starting_structure": "a calculated one from the Open Quantum Materials Database"}, "values": {"filled_shells": {"Gd 5d": {"electrons_per_atom": 1.3, "centre_eV": -2.44, "lower_mark_eV": -3.5, "upper_mark_eV": -1.0}, "Gd 4f": {"electrons_per_atom": 7.1, "centre_eV": -2.6, "lower_mark_eV": -3.0, "upper_mark_eV": -1.9}, "Y 4d": {"electrons_per_atom": 1.2, "centre_eV": -2.43, "lower_mark_eV": -3.4, "upper_mark_eV": -1.0}, "O 2p": {"electrons_per_atom": 4.8, "centre_eV": -1.99, "lower_mark_eV": -3.3, "upper_mark_eV": -0.6}, "Br 4p": {"electrons_per_atom": 5.4, "centre_eV": -1.47, "lower_mark_eV": -2.9, "upper_mark_eV": -0.5}}, "shares_within_0.3_eV_of_the_valence_band_top_percent": {"Br 4p": 63, "O 2p": 33, "Gd 4f": 1, "Gd 5d": 1, "the rest": 2}, "shares_within_0.3_eV_of_the_conduction_band_bottom_percent": {"Gd 4f": 95, "Gd 5d": 2, "Y 4d": 1, "O 2p": 1, "the rest": 1}, "shares_of_the_highest_filled_state_percent": {"Br 4p": 76, "O 2p": 20, "Gd 4f": 1, "the rest": 2}, "shares_of_the_lowest_empty_state_percent": {"Gd 4f": 94, "Gd 5d": 2, "Br 4p": 1, "the rest": 3}}, "ground_state": {"method": "r²SCAN+rVV10", "program": "our DFT code", "energy_above_hull_meV_per_atom": 1, "magnetic_order": "antiferromagnetic"}, "run_times": {"this_property": ["Our DFT code, r²SCAN+rVV10 single point with density of states (12 atoms, 75 k-points, 700-point k-mesh for the density of states, spin-polarised): 73 s on 16 vCPUs (Intel Xeon)."]}}